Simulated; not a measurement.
{"formula": "RbPdPaS3", "space_group": "Cmcm", "property": "Bader charges", "method": {"name": "r²SCAN+rVV10, with Bader's analysis of the density", "program": "our DFT code", "known_error": "In our tests on over 100 crystals, our DFT code's and VASP's mean charges of an element differed by 0.01 e in the median, and by about 0.3 e at most, in perchlorates, where our DFT code's match a calculation with all the electrons."}, "notes": ["Sites are numbered by element in the order of the structure's list, and are given only where an element's atoms differ by 0.05 e or more.", "A Bader charge is not an oxidation state: in a salt it's usually smaller, and in an alloy it also counts how the atoms share the space.", "Our own script averages the atoms' charges, and gives any maximum of the density on a bond between two like atoms of a non-metal or metalloid to those atoms.", "The values leave out spin–orbit coupling.", "The remaining notes are on the crystal's structure and ground state.", "Few compounds of Pa have been made, so a missing competing phase is likelier than usual.", "With spin–orbit coupling a gap in r²SCAN+rVV10 is usually too narrow, so it needn't be nearer the real one than the gap without."], "caution": "The crystal's structure or ground state is in some doubt; see the notes after the results.", "values": {"mean_charges_e": {"Rb": 0.82, "Pd": -0.03, "Pa": 2.23, "S": -1.01}, "charges_of_unlike_sites_e": {"S1": -0.96, "S2": -1.03}, "mean_basin_volumes_Å3": {"Rb": 26.2, "Pd": 19.1, "Pa": 18.7, "S": 27.2}}, "structure": {"cell": {"a": 4.003, "b": 14.313, "c": 10.155}, "sites": [["Rb", "4c", 0, 0.2563, 0.25], ["Pd", "4c", 0, 0.5375, 0.25], ["Pa", "4a", 0, 0, 0], ["S", "4c", 0, 0.9393, 0.25], ["S", "8f", 0, 0.377, 0.5446]], "relaxed_in": "r²SCAN+rVV10", "starting_structure": "a calculated one from the Alexandria database"}, "ground_state": {"method": "r²SCAN+rVV10", "program": "our DFT code", "energy_above_hull_meV_per_atom": 0, "magnetic_order": "none"}, "notes_on_the_results": {"notes": ["The remaining notes are on the crystal's structure and ground state.", "At its size, the gap in r²SCAN+rVV10 is typically 20 to 40% too narrow, by our tests, and can be under half the real one."]}, "run_times": {"this_property": ["Our DFT code, r²SCAN+rVV10 single point with Bader charges (12 atoms, 144 k-points): 88 s on 4 vCPUs (Intel Xeon)."]}}